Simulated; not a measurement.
{"formula": "La3Y3Si4", "space_group": "Amm2", "property": "magnetic moments under pressure", "method": {"name": "r²SCAN, from cells of slightly less and more volume with the shape and atoms relaxed, at 0 K", "program": "dft", "known_error": "In our tests of r²SCAN on three strongly magnetic metals, the net moment's fall with pressure was within 12% of the measured one in two of them, but three times too small in YFe₂, and in 29 crystals whose d ln m/d ln V was 1 or more, another meta-GGA found no magnetic order in half, and typically differed by a factor of two in the rest."}, "caution": "Some of these results are doubtful; see the notes after them.", "values": {"log_moment_slope_with_log_volume": 3.63, "hydrostatic_bulk_modulus_GPa": 62.4}, "structure": {"cell": {"a": 4.258, "b": 10.642, "c": 11.318}, "sites": [["La", "2a", 0, 0, 0], ["La", "4e", 0.5, 0.2288, 0.0813], ["Y", "2a", 0, 0, 0.6517], ["Y", "4d", 0, 0.1756, 0.3401], ["Si", "2b", 0.5, 0, 0.2433], ["Si", "2b", 0.5, 0, 0.4581], ["Si", "4e", 0.5, 0.1136, 0.818]], "relaxed_in": "r²SCAN", "starting_structure": "a calculated one from the Alexandria database"}, "ground_state": {"method": "r²SCAN", "program": "dft", "energy_above_hull_meV_per_atom": 94, "magnetic_order": "ferromagnetic", "kind_of_order_is_decided_in_this_method": false}, "notes_on_the_results": {"notes": ["With 2% less and more volume (steps of 0.02 in ln V), and the shape and atoms relaxed, in the same magnetic order, the pressure changes by +1.30 and −1.20 GPa, which is a bulk modulus of 62.4 GPa. Each 1% of volume changes a by 0.42%, b by 0.31% and c by 0.27%.", "The integral of the spin density's size, which is 0.15 μB per atom, changes by −6.72% when squeezed and by +7.80% when stretched, so d ln m/d ln V is 3.63. The net moment changes by −0.064 and +0.076 μB per formula unit.", "Its elastic constants didn't settle whether the structure is mechanically stable, and these results are for it with its symmetry kept.", "The remaining notes are on the crystal's structure and ground state.", "The magnetic order is undecided, since the lowest states are too close to rank with confidence. DFT often gives a metal weak moments that the real one lacks, so this one's may not be real."]}, "run_times": {"this_property": ["r²SCAN relaxation in a fixed cell, 8 runs (10 atoms, 350 k-points, spin-polarised): from 2.1 min (3 steps) to 4.5 min (4 steps) on 16 vCPUs (Intel Xeon), summing to 27 min."]}}